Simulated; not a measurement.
{"formula": "C7H7I2N", "space_group": "Pbcn", "property": "orbital make-up of the electronic states", "method": {"name": "r²SCAN+rVV10, with Löwdin's projections of the states", "program": "our DFT code", "known_error": "In our tests on 61 crystals, our DFT code and VASP agreed within 0.05 eV on a centre and 1 point on a share nine times in ten, but another choice of orbitals often changes a share by 10 to 60% of itself, and typically moves a centre by 0.1 eV, or by 0.3 for an early metal's d and 0.7 for a metal's p."}, "notes": ["Our DFT code projects the states on free atoms' orbitals, made orthogonal by Löwdin's method, and our own script averages over energy, so counts and shares are approximate.", "A shell's centre is the mean energy of the middle 80% of its filled states, over all its element's atoms, and its marks are the means around their 10% and 90% points. Its count includes its share of the bonds, so a formally empty shell has one too.", "What a shell has below the lowest energy that is counted, as in the 2s bands of N, O and F, is left out, so its count can be short.", "Energies are from the valence-band top, and states are counted down to −12 eV. A shell may have gaps between its marks, so its centre is a mean and needn't be a level. Weight in a distant band can pull a mark far out, and the centre too.", "The shares of the highest filled and the lowest empty state are means over any states that are degenerate with them. Those within 0.3 eV can differ, since a flatter band nearby can outweigh that state.", "The rest of the states lies in shells that aren't named, such as most elements' outer s, or in no orbital, as between the atoms.", "These states are calculated without spin–orbit coupling, which would split I 5p.", "The remaining notes are on the crystal's structure and ground state.", "In a crystal of molecules, the gap in r²SCAN+rVV10 was typically 35 to 45% narrower than by G₀W₀ in our tests."], "values": {"filled_shells": {"C 2p": {"electrons_per_atom": 2.8, "centre_eV": -5.01, "lower_mark_eV": -9.2, "upper_mark_eV": -1.7}, "H 1s": {"electrons_per_atom": 0.7, "centre_eV": -5.17, "lower_mark_eV": -9.2, "upper_mark_eV": -3.1}, "N 2p": {"electrons_per_atom": 3.5, "centre_eV": -4.14, "lower_mark_eV": -9.6, "upper_mark_eV": -1.1}, "I 5p": {"electrons_per_atom": 4.9, "centre_eV": -1.62, "lower_mark_eV": -4.5, "upper_mark_eV": -0.6}}, "shares_within_0.3_eV_of_the_valence_band_top_percent": {"I 5p": 54, "C 2p": 41, "H 1s": 3, "the rest": 1}, "shares_within_0.3_eV_of_the_conduction_band_bottom_percent": {"C 2p": 53, "N 2p": 18, "I 5p": 14, "H 1s": 1, "the rest": 13}, "shares_of_the_highest_filled_state_percent": {"I 5p": 55, "C 2p": 41, "H 1s": 3, "the rest": 1}, "shares_of_the_lowest_empty_state_percent": {"C 2p": 48, "I 5p": 20, "N 2p": 14, "H 1s": 1, "the rest": 17}}, "structure": {"cell": {"a": 7.547, "b": 14.552, "c": 8.018}, "sites": [["C", "4c", 0, 0.032, 0.25], ["C", "8d", 0.1236, 0.11, 0.6694], ["C", "8d", 0.1366, 0.0141, 0.6685], ["C", "8d", 0.2146, 0.4628, 0.5895], ["H", "4c", 0, 0.1067, 0.25], ["H", "8d", 0.087, 0.487, 0.6366], ["H", "8d", 0.212, 0.473, 0.4546], ["H", "8d", 0.2253, 0.3895, 0.6147], ["N", "4c", 0, 0.8434, 0.25], ["I", "8d", 0.1903, 0.3113, 0.0321]], "relaxed_in": "r²SCAN+rVV10", "starting_structure": "a measured one from the Crystallography Open Database"}, "ground_state": {"method": "r²SCAN+rVV10", "program": "our DFT code", "energy_above_hull_meV_per_atom": 255, "magnetic_order": "none"}, "run_times": {"this_property": ["Our DFT code, r²SCAN+rVV10 single point with density of states (68 atoms, 36 k-points, 224-point k-mesh for the density of states): 3.1 min on 16 vCPUs (Intel Xeon)."]}}